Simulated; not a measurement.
{"formula": "CaMgSn", "space_group": "P-62m", "property": "phonon spectrum", "method": {"name": "harmonic phonons by finite displacements in r²SCAN", "program": "The DFT code for the forces and phonopy 4.13 for the interpolation, with our own scripts for the force constants and sums", "known_error": "In our tests on crystals that r²SCAN makes metals without moments, the entropy at 298 K was typically 2% from the measured one and at worst 13% too low (13 crystals), the highest optical frequency at Γ, without any longitudinal shift, typically 4% and at worst 14% (14), and the zone's boundary wasn't tested."}, "notes": ["The force constants are from frozen waves at 4 distinct wavevectors, on a superlattice that is at least 9 Å across.", "The electrons are smeared by 0.15 eV, which weakens any anomaly that comes from the Fermi surface.", "On a superlattice under 10 Å across the displacements may be off by 5% or more, since it has few of the long waves on which they rest.", "The sums over the modes are given whether or not the crystal survives to each temperature, and leave out anharmonicity, thermal expansion and the electrons' part.", "The k-points can move a metal's low modes far: in our tests a denser mesh raised one by half in one metal, and made a large imaginary one real in another.", "An instability that the Fermi surface causes between the calculated wavevectors could be missed, as could a weak one to a uniform strain.", "The Debye temperature is that of a Debye spectrum with the same mean frequency, and can lie far from the usual one, which rests on the sound waves.", "The dispersion's lines are in the reciprocal axes of the conventional cell, and run from Γ up to the wave that doubles the primitive cell. A point with * is interpolated, which is least sure for the lowest branches, and can make a real mode imaginary. On a superlattice under 10 Å across, a low mode with * can be off by half or more, as one was in our test of HfVGe.", "The values leave out spin–orbit coupling."], "caution": "Some of these results are doubtful; see the notes after them.", "values": {"has_imaginary_modes": false, "highest_frequency_cm-1": 268, "optical_frequencies_at_gamma_cm-1": [92, 97, 100, 100, 110, 110, 133, 149, 149, 154, 154, 159, 160, 160, 160, 183, 183, 205, 210, 210, 221, 221, 223, 259], "frequencies_at_zone_boundary_cm-1": {"L": [61, 83, 84, 87, 91, 96, 98, 107, 115, 127, 133, 139, 144, 147, 150, 158, 158, 169, 190, 195, 203, 205, 218, 227, 231, 241, 248], "M": [63, 68, 69, 74, 81, 90, 92, 102, 115, 141, 144, 149, 149, 150, 157, 159, 163, 175, 188, 195, 198, 199, 210, 214, 228, 241, 267], "A": [86, 86, 90, 90, 96, 100, 100, 109, 110, 125, 125, 141, 141, 147, 147, 148, 169, 183, 192, 201, 201, 207, 208, 208, 229, 229, 257]}, "dispersion_cm-1": {"(ζ, 0, 0)": {"ζ = 0": [0, 0, 0, 92, 97, 100, 100, 110, 110, 133, 149, 149, 154, 154, 159, 160, 160, 160, 183, 183, 205, 210, 210, 221, 221, 223, 259], "ζ = 1/4*": [38, 39, 57, 87, 90, 91, 93, 107, 113, 137, 148, 151, 152, 153, 156, 157, 162, 168, 186, 188, 203, 204, 209, 217, 225, 234, 263], "ζ = 1/2": [63, 68, 69, 74, 81, 90, 92, 102, 115, 141, 144, 149, 149, 150, 157, 159, 163, 175, 188, 195, 198, 199, 210, 214, 228, 241, 267]}, "(ζ, ζ, 0)": {"ζ = 0": [0, 0, 0, 92, 97, 100, 100, 110, 110, 133, 149, 149, 154, 154, 159, 160, 160, 160, 183, 183, 205, 210, 210, 221, 221, 223, 259], "ζ = 1/3*": [68, 68, 72, 76, 76, 84, 102, 102, 113, 144, 144, 145, 150, 150, 153, 164, 169, 169, 193, 193, 197, 200, 209, 209, 237, 237, 268], "ζ = 1/2": [63, 68, 69, 74, 81, 90, 92, 102, 115, 141, 144, 149, 149, 150, 157, 159, 163, 175, 188, 195, 198, 199, 210, 214, 228, 241, 267]}, "(0, 0, ζ)": {"ζ = 0": [0, 0, 0, 92, 97, 100, 100, 110, 110, 133, 149, 149, 154, 154, 159, 160, 160, 160, 183, 183, 205, 210, 210, 221, 221, 223, 259], "ζ = 1/4*": [54, 54, 75, 97, 98, 98, 104, 104, 105, 135, 135, 138, 148, 148, 153, 153, 167, 168, 195, 195, 206, 209, 209, 211, 225, 225, 257], "ζ = 1/2": [86, 86, 90, 90, 96, 100, 100, 109, 110, 125, 125, 141, 141, 147, 147, 148, 169, 183, 192, 201, 201, 207, 208, 208, 229, 229, 257]}}, "density_of_states": {"bin_width_cm-1": 20, "percent_of_modes": [0, 1, 2, 6, 15, 9, 6, 20, 8, 8, 12, 9, 3, 1]}, "mean_frequency_cm-1": 151, "mean_frequency_by_element_cm-1": {"Ca": 154, "Mg": 197, "Sn": 103}, "debye_temperature_of_the_mean_frequency_K": 290, "widest_gap_cm-1": 8, "branch_groups": [{"branches": 9, "range_cm-1": [0, 115], "kinetic_energy_percent": {"Sn": 84}}, {"branches": 18, "range_cm-1": [123, 268], "kinetic_energy_percent": {"Mg": 47, "Ca": 45}}], "zero_point_energy_meV_per_atom": 28.1, "vibrational_free_energy_meV_per_atom": {"50 K": 28, "100 K": 24, "200 K": 3, "298 K": -28, "600 K": -168, "1000 K": -414}, "vibrational_entropy_J_per_K_mol_atoms": {"50 K": 3.6, "100 K": 12.2, "200 K": 26.1, "298 K": 35.4, "600 K": 52.3, "1000 K": 65.0}, "isochoric_heat_capacity_J_per_K_mol_atoms": {"50 K": 7.9, "100 K": 16.9, "200 K": 22.4, "298 K": 23.7, "600 K": 24.6, "1000 K": 24.8}, "isochoric_specific_heat_at_298_K_J_per_g_K": 0.389, "mean_on_site_force_constant_N_per_m": {"Ca": 59, "Mg": 58, "Sn": 84}, "rms_displacement_along_one_axis_at_298_K_Å": {"Ca": 0.104, "Mg": 0.109, "Sn": 0.092}, "rms_displacement_along_one_axis_at_0_K_Å": {"Ca": 0.054, "Mg": 0.062, "Sn": 0.039}, "rms_displacement_by_axis_at_298_K_Å": {"Ca": {"c": 0.102, "perpendicular to c": 0.105}, "Mg": {"c": 0.115, "perpendicular to c": 0.105}, "Sn": {"c": 0.091, "perpendicular to c": 0.093}}}, "structure": {"cell": {"a": 7.677, "c": 4.716}, "sites": [["Ca", "3f", 0.4271, 0, 0], ["Mg", "3g", 0.7511, 0, 0.5], ["Sn", "1a", 0, 0, 0], ["Sn", "2d", "1/3", "2/3", 0.5]], "relaxed_in": "r²SCAN", "starting_structure": "a calculated one from the Open Quantum Materials Database"}, "ground_state": {"method": "r²SCAN", "program": "dft", "energy_above_hull_meV_per_atom": 0, "magnetic_order": "none"}, "notes_on_the_results": {"notes": ["The zone's boundary is listed only where a wave doubles the cell. The softest mode there has 75% of its kinetic energy on Sn and 17% on Ca, and moves the atoms mostly perpendicular to c. Sn moves furthest.", "It's calculated as a metal, without LO–TO splitting, so if the real crystal has a gap, the top of each band of modes may be too low.", "The remaining notes are on the crystal's structure and ground state.", "The ground state's bands, in r²SCAN, touch or overlap only slightly, and that functional can close a real gap."]}, "run_times": {"this_property": ["r²SCAN single point (9 atoms, 360 k-points): 23 s on 4 vCPUs (AMD EPYC).", "r²SCAN single point, 28 runs: from 16 s (9 atoms, 360 k-points) to 59 s (18 atoms, 180 k-points) on 16 vCPUs (AMD EPYC), summing to 18 min.", "phonopy, phonon spectrum and thermal properties from given force constants (9 atoms): 2 s on 4 vCPUs (AMD EPYC).", "phonopy, phonon density of states from given force constants (9 atoms): 1 s on 4 vCPUs (AMD EPYC).", "phonopy, phonon dispersion from given force constants (9 atoms): 1 s on 4 vCPUs (AMD EPYC).", "Together these used 4.9 vCPU-hours."]}}